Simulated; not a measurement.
{"formula": "MnTa2(P2O7)3", "space_group": "P2_1/c", "property": "orbital make-up of the electronic states", "method": {"name": "r²SCAN+U (U = 1.7 eV on Mn), with Löwdin's projections of the states", "program": "our DFT code", "known_error": "In our tests on eleven compounds of Cr to Ni, VASP's U, which acts on other orbitals than our DFT code's, gave the d states 1 to 9 points more of the valence edge, in one made the lowest empty state another band's, and moved the d states' centre up by up to 0.4 eV and the anion's p down by up to 0.6 in the five where those were compared, while another choice of orbitals often changes a share by 10 to 60% of itself."}, "notes": ["Our DFT code projects the states on free atoms' orbitals, made orthogonal by Löwdin's method, and our own script averages over energy, so counts and shares are approximate.", "A shell's centre is the mean energy of the middle 80% of its filled states, over all its element's atoms, and its marks are the means around their 10% and 90% points. Its count includes its share of the bonds, so a formally empty shell has one too.", "What a shell has below the lowest energy that is counted, as in the 2s bands of N, O and F, is left out, so its count can be short.", "Energies are from the valence-band top, and states are counted down to −12 eV. A shell may have gaps between its marks, so its centre is a mean and needn't be a level. Weight in a distant band can pull a mark far out, and the centre too.", "The U lowers the filled states of the shell that it acts on and raises the empty ones, so these figures depend on its size.", "The shares of the highest filled and the lowest empty state are means over any states that are degenerate with them. Those within 0.3 eV can differ, since a flatter band nearby can outweigh that state.", "The rest of the states lies in shells that aren't named, such as most elements' outer s, or in no orbital, as between the atoms. Most metals' empty p shells aren't projected on, so their neighbours' counts and shares take in part of that weight.", "These states are calculated without spin–orbit coupling, which would split Ta 5d.", "The remaining notes are on the crystal's structure and ground state.", "In our tests on oxides of divalent Mn or Ni, the gap in r²SCAN with a U was mostly too narrow, by up to 1.8 eV.", "With spin–orbit coupling a gap in r²SCAN+U is usually too narrow, so it needn't be nearer the real one than the gap without.", "r²SCAN+U can choose the wrong magnetic order, or give one to a crystal that really has none."], "caution": "The crystal's structure or ground state is in some doubt; see the notes after the results.", "values": {"filled_shells": {"Mn 3d": {"electrons_per_atom": 5.1, "centre_eV": -1.69, "lower_mark_eV": -5.0, "upper_mark_eV": -0.1}, "Ta 5d": {"electrons_per_atom": 2.3, "centre_eV": -7.02, "lower_mark_eV": -10.2, "upper_mark_eV": -4.2}, "P 3p": {"electrons_per_atom": 1.0, "centre_eV": -7.28, "lower_mark_eV": -9.8, "upper_mark_eV": -3.8}, "O 2p": {"electrons_per_atom": 4.8, "centre_eV": -5.09, "lower_mark_eV": -8.7, "upper_mark_eV": -2.7}}, "shares_within_0.3_eV_of_the_valence_band_top_percent": {"Mn 3d": 67, "O 2p": 24, "P 3p": 2, "Ta 5d": 1, "the rest": 6}, "shares_within_0.3_eV_of_the_conduction_band_bottom_percent": {"Ta 5d": 70, "O 2p": 18, "P 3p": 5, "the rest": 7}, "shares_of_the_highest_filled_state_percent": {"Mn 3d": 66, "O 2p": 26, "P 3p": 1, "the rest": 6}, "shares_of_the_lowest_empty_state_percent": {"Ta 5d": 70, "O 2p": 15, "P 3p": 7, "the rest": 7}, "other_spins_edge_below_the_valence_band_top_eV": 2.26, "other_spins_edge_above_the_conduction_band_bottom_eV": 0.03, "top_and_bottom_have_opposite_spins": true}, "structure": {"cell": {"a": 6.611, "b": 7.967, "c": 16.792, "beta": 112.7}, "sites": [["Mn", "2a", 0, 0, 0], ["Ta", "4e", 0.2961, 0.0217, 0.3335], ["P", "4e", 0.1835, 0.6023, 0.3372], ["P", "4e", 0.2081, 0.111, 0.5175], ["P", "4e", 0.4546, 0.6103, 0.6696], ["O", "2c", 0, 0, 0.5], ["O", "4e", 0.0025, 0.5732, 0.2465], ["O", "4e", 0.1515, 0.5036, 0.4054], ["O", "4e", 0.1814, 0.2224, 0.0499], ["O", "4e", 0.2078, 0.7067, 0.8533], ["O", "4e", 0.2321, 0.1096, 0.4296], ["O", "4e", 0.2778, 0.636, 0.5844], ["O", "4e", 0.3736, 0.5799, 0.7428], ["O", "4e", 0.3805, 0.2428, 0.304], ["O", "4e", 0.4016, 0.0128, 0.5827], ["O", "4e", 0.4037, 0.5543, 0.3251]], "relaxed_in": "r²SCAN+U (U = 1.7 eV on Mn)", "starting_structure": "a calculated one from the Materials Project"}, "ground_state": {"method": "r²SCAN+U", "program": "our DFT code", "energy_above_hull_meV_per_atom": 0, "magnetic_order": "ferromagnetic", "kind_of_order_is_decided_in_this_method": false}, "notes_on_the_results": {"notes": ["The remaining notes are on the crystal's structure and ground state.", "The magnetic order is undecided, since the lowest states are too close to rank with confidence.", "The ground state's band edges weren't searched for again with spin–orbit coupling, so its gap with that may be too wide."]}, "run_times": {"this_property": ["Our DFT code, r²SCAN+U single point with density of states (60 atoms, 48 k-points, 252-point k-mesh for the density of states, spin-polarised): 7.7 min on 16 vCPUs (AMD EPYC)."]}}